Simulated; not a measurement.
{"formula": "Sr2Au4In3Al", "space_group": "P-4m2", "property": "relaxed structure and formation energy", "method": {"name": "r²SCAN", "program": "our DFT code", "known_error": "On alloys and other crystals with few anions or none in our tests, it missed measured formation enthalpies by 0.05 eV per atom and volumes by 1.5% on average. Its competing phases and elements may have used any of our builds. Put on one zero, their energies agreed within 0.13 meV per atom in nine of ten, but about one magnetic run in fifty ended in another state."}, "notes": ["A learned potential took the relaxation's first steps, and DFT finished it. No distortion of lower symmetry was looked for, except any that an order of spins or orbitals brings, so the crystal may be unstable against one.", "The values with spin–orbit coupling rest on a further run, with no atom moved. All the others leave it out. In our tests on six compounds, our DFT code and VASP differed by 0.01 eV per atom on average in the coupling's effect on the formation energy.", "The hull is built from a list of measured and predicted phases of these elements, in the same method. Most of those were relaxed by a learned potential and then loosely by DFT, which in a few left the potential's cell as it was.", "In our tests the cohesive energies of 22 transition metals missed by 0.4 eV per atom on average, and a compound carries its elements' errors in proportion.", "The states at the Fermi level are averaged over about 0.1 eV.", "A label such as Au1 counts that element's sites, in the structure's order.", "The formation energy is relative to fcc Sr (ferromagnetic in r²SCAN, unlike the real metal; the moments lower that metal by about 8 meV per Sr atom), fcc Au, tetragonal In and fcc Al.", "Our list of phases has no other structure of this formula, so none was compared."], "values": {"formation_energy_eV_per_atom": -0.608, "energy_above_hull_meV_per_atom": 53, "cohesive_energy_eV_per_atom": 3.42, "band_gap_eV": 0.0, "states_at_fermi_level_per_eV_per_atom": 0.42, "unenhanced_sommerfeld_coefficient_mJ_per_K2_per_mol_of_atoms": 1.0, "density_g_per_cm3": 9.17, "volume_Å3_per_atom": 24.16, "magnetic_order": "none", "formation_energy_with_spin_orbit_eV_per_atom": -0.623, "band_gap_with_spin_orbit_eV": 0.0, "states_at_fermi_level_with_spin_orbit_per_eV_per_atom": 0.43, "dimensions_of_bonding": 3, "is_polar": false, "nearest_neighbours_Å": {"Au–Al": 2.7, "Au–In": 2.7, "Sr–In": 3.55}, "neighbours": {"Sr": "6 In (4 at 3.55 and 2 at 3.64 Å), 8 Au (4 at 3.60 and 4 at 3.61 Å) and 2 Al at 3.64 Å", "Au1 and Au2": "4 In at 2.75 Å, 4 Au at 3.30 Å and 4 Sr at 3.61 Å [distorted cuboctahedron]", "Au3": "3 In (2 at 2.70 and 1 at 2.73 Å), 2 Al at 2.70 Å and 4 Sr at 3.60 Å", "In1": "4 Au at 2.70 Å, 4 Al at 3.30 Å and 4 Sr at 3.64 Å", "In2": "5 Au (1 at 2.73 and 4 at 2.75 Å) and 4 Sr at 3.55 Å", "Al": "4 Au at 2.70 Å, 4 In at 3.30 Å and 4 Sr at 3.64 Å [distorted cuboctahedron]"}, "lowest_mixture_of_other_formulas": [{"formula": "SrAu2In2", "space_group": "Pnma", "share_of_atoms": 0.5, "formation_energy_eV_per_atom": -0.641, "structure_is_from": "the Materials Project"}, {"formula": "SrAu2InAl", "space_group": "P4/nmm", "share_of_atoms": 0.5, "formation_energy_eV_per_atom": -0.683, "structure_is_from": "OQMD"}], "energy_above_that_mixture_meV_per_atom": 53}, "structure": {"cell": {"a": 4.671, "c": 11.077}, "sites": [["Sr", "2g", 0, 0.5, 0.2484], ["Au", "1a", 0, 0, 0], ["Au", "1b", 0.5, 0.5, 0], ["Au", "2g", 0, 0.5, 0.6229], ["In", "1c", 0.5, 0.5, 0.5], ["In", "2g", 0, 0.5, 0.8691], ["Al", "1d", 0, 0, 0.5]], "relaxed_in": "r²SCAN", "before_relaxation": {"source": "a calculated one from the Alexandria database", "space_group": "P-4m2", "cell": {"a": 4.664, "c": 11.391}, "sites": [["Sr", "2g", 0, 0.5, 0.2517], ["Au", "1a", 0, 0, 0], ["Au", "1b", 0.5, 0.5, 0], ["Au", "2g", 0, 0.5, 0.6258], ["In", "1c", 0.5, 0.5, 0.5], ["In", "2g", 0, 0.5, 0.8668], ["Al", "1d", 0, 0, 0.5]]}}, "notes_on_the_results": {"notes": ["No lower state came from starting with parallel spins."]}, "run_times": {"relaxation_and_ground_state": ["The learned potential PET-MAD, first guess at the structure, which DFT may not use (10 atoms): 13 s on 4 vCPUs (AMD EPYC).", "Our DFT code, r²SCAN single point, 5 runs (10 atoms): from 10 s (128 k-points, light settings) to 33 s (384 k-points) on 4 vCPUs (AMD EPYC), summing to 94 s.", "Our DFT code, r²SCAN relaxation (10 atoms, 192 k-points, 5 steps): 12 s on 16 vCPUs (AMD EPYC).", "Our DFT code, r²SCAN single point with band energies (10 atoms, 196 k-points, bands at 101 k-points): 16 s on 16 vCPUs (AMD EPYC).", "Our DFT code, r²SCAN single point with density of states (10 atoms, 72 k-points, 576-point k-mesh for the density of states): 23 s on 4 vCPUs (AMD EPYC).", "Our DFT code, r²SCAN+SOC single point with density of states (10 atoms, 72 k-points, 576-point k-mesh for the density of states): 30 s on 16 vCPUs (AMD EPYC).", "Together these used 24 vCPU-minutes."]}}